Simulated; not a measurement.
{"formula": "InTe", "space_group": "I4/mcm", "property": "surface energy and work function", "of": {"face": "(1 1 0)", "termination": "half a plane of In, with Te at 0.81 Å beneath it as cut"}, "method": {"name": "r²SCAN+rVV10 on a slab", "program": "dft", "known_error": "In our r²SCAN tests, work functions were 0.2 eV too low on average and up to 0.7 (37 faces of 16 crystals), and five elements' mean surface energies within 21% of measurement; compounds' are untested."}, "notes": ["The surface stress is rough: in our test on one face of a metal, it went from 0.8 to 1.9 N/m with the mesh and the thickness.", "The cut leaves half of one plane on each side, and a face that ends in a whole plane can have very different values.", "The cut breaks 18.7 In–Te (3.58 Å) and 4.7 In–In (3.58 Å) bonds per nm², for the two new faces together.", "The slab is bare and stoichiometric. A learned potential (PET-OMat) chose its cut and starting positions, from which r²SCAN+rVV10 relaxed it, with its middle held. A reconstruction may have been missed, and no other thickness was tried.", "The values leave out spin–orbit coupling.", "The remaining notes are on the crystal's structure and ground state.", "A real form can lie above another if it is made at high pressure or temperature. DFT can also misrank two forms, as r²SCAN puts rutile above anatase, and hcp Co above bcc."], "caution": "Some of these results are doubtful; see the notes after them.", "structure": {"cell": {"a": 8.464, "c": 7.159}, "sites": [["In", "4a", 0, 0, 0.25], ["In", "4b", 0, 0.5, 0.25], ["Te", "8h", 0.1827, 0.6827, 0]], "relaxed_in": "r²SCAN+rVV10", "starting_structure": "a calculated one from the Materials Project", "slab": {"atoms": 24, "thickness_A": 18.0, "surface_cell": {"a": 6.97, "b": 6.97, "gamma": 118.2}}}, "values": {"surface_energy_J_per_m2": 0.29, "work_function_eV": null, "tensile_surface_stress_averaged_over_directions_N_per_m": 0.1, "outer_atoms_move_out_from_slab_middle_A": {"In": -0.41}}, "ground_state": {"method": "r²SCAN+rVV10", "program": "dft", "energy_above_hull_meV_per_atom": 67, "magnetic_order": "none"}, "notes_on_the_results": {"notes": ["The crystal has next to no gap, but the slab has one of 0.40 eV, and its Fermi level is taken at the middle of that. So its levels are unreliable, and aren't given as values.", "The atoms of so soft a crystal can stay where the learned potential left them, with forces under the limit, so the outer atoms' moves are unsure.", "The remaining notes are on the crystal's structure and ground state.", "The crystal lies 67 meV per atom above another structure of this formula, one built by analogy with a form of InSe, in space group R3m.", "The ground state's bands, in r²SCAN+rVV10, touch or overlap only slightly, and that functional can close a real gap."]}, "run_times": {"this_property": ["The learned potential PET-OMat, first guess at the structure, which DFT may not use (8 atoms): 9 s on 4 vCPUs (AMD EPYC).", "The learned potential PET-OMat, screening and relaxations of candidate slabs, 3 runs (at most 112 atoms): from 58 s (1 face) to 4.4 min (12 faces) on 16 vCPUs (AMD EPYC), summing to 6.5 min.", "r²SCAN+rVV10 relaxation in a fixed cell, 4 runs (cell with vacuum): from 42 s (24 atoms, 30 k-points, 4 steps) to 5.2 min (48 atoms, 20 k-points, 11 steps) on 16 vCPUs (AMD EPYC), summing to 8.3 min.", "r²SCAN+rVV10 single point, 8 runs: from 14 s (8 atoms, 704 k-points) to 2.4 min (48 atoms, 35 k-points, cell with vacuum) on 16 vCPUs (AMD EPYC), summing to 5.9 min.", "r²SCAN+rVV10 single point with band energies, 4 runs (cell with vacuum): from 48 s (24 atoms, 56 k-points, bands at 16 k-points) to 3.4 min (48 atoms, 35 k-points, bands at 14 k-points) on 16 vCPUs (AMD EPYC), summing to 6.3 min.", "Together these used 7.2 vCPU-hours.", "These runs were for 4 cuts of its faces together."]}}